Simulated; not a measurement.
{"material": "amorphous Hf₀.₉P₀.₁O₂.₀₅ on SiGe₃", "family": "amorphous insulators on silicon, germanium and other cubic channels", "design": {"channel": "SiGe3", "host": "Hf", "guest": "P", "share": 0.1, "nitrogen": 0}, "what": "one cell of amorphous Hf₀.₉P₀.₁O₂.₀₅", "formula": "Hf32O74P4", "method": "Quenched from the melt with the learned potential PET-MAD, which also gave the vibrations, and relaxed with its cell in r²SCAN (our DFT code). The gap with vibrations is from one snapshot, so its difference from the gap at rest is noisy. A gap is at Γ. It passes over one filled level for every 20 anions, and up to as many empty ones that are spread over fewer than ten atoms. The optical permittivity is from r²SCAN in VASP.", "check_against_measurements": {"summary": "This method failed its check, against internal photoemission from one group on 12 channels and photoemission from seven groups on silicon. Between channels, a change in the insulator's conduction edge over the channel's valence edge was 0.68 eV off (root mean square), where 0.5 was allowed and predicting no change gives 0.70. A change of insulator was 0.69 eV off for electrons, against 0.64, and 0.87 for holes, against 0.92. Without silica, both were about twice as far off as predicting no change. Against internal photoemission, the conduction edges of insulators other than silica lay 0.5 eV too low on silicon, on average, and 0.5 eV too high on germanium. Barriers for holes were 0.7 eV too high on average, and Al₂O₃'s and HfO₂'s on silicon 0.9 to 2.3 eV too high. Nine of the alloy channels weren't compared, SiGe among them. The channel's gap, which the barrier for electrons subtracts, is unchecked, as are the density, the permittivity and the bonds.", "properties": {}}, "caveats": ["By our own rule, a cell is partly crystallised if its cations' strongest Bragg peak is over half a perfect crystal's. Glassy ones have 0.15 to 0.4 of it, and some lie between.", "The hybrid's gaps of these glasses can miss those of real films by about 2 eV either way. Silica's is 9.9 eV against a measured 8.9 (Afanas'ev and Stesmans, 2000)."], "quench_ps": 13.8, "partly_crystallised": false, "density_g_cm3": 8.184, "optical_permittivity_zz": 3.902, "gap_ev": {"r2scan": 4.723, "hse06": 5.844, "dielectric_dependent_pbe0": 6.675, "dielectric_dependent_pbe0_with_vibrations": 6.285}, "cations": {"Hf": {"anions_around": 6.562, "median_bond_angstrom": 2.109}, "P": {"anions_around": 4.0, "median_bond_angstrom": 1.532}}, "largest_force_left_ev_angstrom": 0.255, "structure_from_learned_potential": {"lattice_angstrom": [[11.321, 0.0, 0.0], [0.0, 11.321, 0.0], [0.0, 0.0, 11.321]], "sites_fractional": [["O", 0.0907, 0.969, 0.6425], ["Hf", 0.4867, 0.87, 0.8018], ["O", 0.6084, 0.7413, 0.2899], ["O", 0.474, 0.3223, 0.5363], ["O", 0.5276, 0.4942, 0.2547], ["P", 0.0035, 0.5147, 0.1439], ["Hf", 0.3207, 0.9011, 0.0472], ["P", 0.0853, 0.0595, 0.5432], ["Hf", 0.2153, 0.2427, 0.7042], ["O", 0.5777, 0.7825, 0.9341], ["Hf", 0.027, 0.0217, 0.0165], ["O", 0.8868, 0.8062, 0.6967], ["O", 0.9643, 0.7915, 0.4891], ["O", 0.1577, 0.4259, 0.8129], ["O", 0.342, 0.0439, 0.1582], ["O", 0.6851, 0.1082, 0.1321], ["Hf", 0.5104, 0.1098, 0.1228], ["O", 0.9753, 0.1364, 0.5364], ["O", 0.5096, 0.4876, 0.8136], ["O", 0.835, 0.8203, 0.287], ["Hf", 0.8047, 0.3851, 0.2846], ["Hf", 0.4703, 0.8586, 0.3455], ["Hf", 0.4534, 0.1543, 0.8375], ["O", 0.9902, 0.1909, 0.996], ["O", 0.2921, 0.8745, 0.3364], ["O", 0.5216, 0.8663, 0.512], ["O", 0.6272, 0.1104, 0.4845], ["Hf", 0.7983, 0.1925, 0.4956], ["O", 0.3484, 0.8452, 0.671], ["O", 0.7175, 0.3557, 0.1293], ["O", 0.9028, 0.3431, 0.4474], ["Hf", 0.7575, 0.9002, 0.9151], ["O", 0.2203, 0.7618, 0.1131], ["O", 0.6895, 0.2892, 0.3708], ["O", 0.7179, 0.5197, 0.723], ["P", 0.8571, 0.7831, 0.5688], ["O", 0.7675, 0.0897, 0.9057], ["Hf", 0.8612, 0.4733, 0.6145], ["O", 0.9118, 0.3354, 0.7183], ["O", 0.1951, 0.1392, 0.5552], ["Hf", 0.2292, 0.6681, 0.3609], ["O", 0.8333, 0.0701, 0.3627], ["O", 0.0727, 0.7052, 0.3099], ["O", 0.3379, 0.8285, 0.8889], ["Hf", 0.7493, 0.9636, 0.2387], ["Hf", 0.6379, 0.9766, 0.6004], ["Hf", 0.6334, 0.6202, 0.8464], ["Hf", 0.5957, 0.7296, 0.1056], ["O", 0.9912, 0.4392, 0.0343], ["O", 0.7903, 0.7089, 0.8913], ["O", 0.6036, 0.5684, 0.0253], ["Hf", 0.2104, 0.9023, 0.7666], ["O", 0.4453, 0.8081, 0.1427], ["Hf", 0.335, 0.4712, 0.8655], ["Hf", 0.5167, 0.2225, 0.4043], ["O", 0.9088, 0.6075, 0.1611], ["O", 0.9697, 0.562, 0.7432], ["O", 0.5364, 0.5554, 0.549], ["O", 0.5105, 0.0335, 0.7179], ["O", 0.052, 0.6946, 0.9859], ["O", 0.1113, 0.0294, 0.1798], ["O", 0.7129, 0.8649, 0.0867], ["O", 0.1743, 0.3811, 0.5848], ["Hf", 0.139, 0.5574, 0.6578], ["Hf", 0.4027, 0.6871, 0.5957], ["O", 0.9361, 0.8992, 0.916], ["O", 0.7761, 0.0985, 0.6496], ["O", 0.8103, 0.6551, 0.5418], ["O", 0.36, 0.3047, 0.7912], ["O", 0.128, 0.2208, 0.3336], ["O", 0.5278, 0.7109, 0.7279], ["O", 0.7626, 0.5476, 0.3491], ["Hf", 0.7627, 0.2232, 0.7745], ["P", 0.1695, 0.6615, 0.0396], ["O", 0.9014, 0.2483, 0.2126], ["O", 0.6715, 0.8986, 0.7644], ["O", 0.5917, 0.2558, 0.768], ["O", 0.5701, 0.9846, 0.2672], ["O", 0.5163, 0.2342, 0.9961], ["O", 0.8916, 0.0301, 0.1378], ["O", 0.2159, 0.4953, 0.3593], ["Hf", 0.8113, 0.2082, 0.058], ["O", 0.294, 0.085, 0.7761], ["O", 0.2549, 0.6124, 0.9519], ["Hf", 0.9079, 0.6827, 0.3485], ["O", 0.4899, 0.2565, 0.2244], ["Hf", 0.9898, 0.1134, 0.2842], ["O", 0.2227, 0.6715, 0.5342], ["O", 0.1744, 0.9583, 0.9454], ["O", 0.4652, 0.009, 0.9612], ["O", 0.0815, 0.2009, 0.7968], ["O", 0.8202, 0.3178, 0.9159], ["Hf", 0.0034, 0.3365, 0.8755], ["Hf", 0.5343, 0.398, 0.1041], ["Hf", 0.0989, 0.3831, 0.42], ["Hf", 0.5686, 0.4084, 0.6591], ["O", 0.7264, 0.3341, 0.6012], ["Hf", 0.9615, 0.719, 0.8333], ["O", 0.1368, 0.5628, 0.135], ["O", 0.0155, 0.5259, 0.5204], ["O", 0.3843, 0.4315, 0.0268], ["O", 0.3904, 0.0999, 0.3941], ["O", 0.7618, 0.8703, 0.5298], ["O", 0.1244, 0.7435, 0.7543], ["Hf", 0.5864, 0.5897, 0.3803], ["O", 0.0938, 0.0024, 0.4168], ["O", 0.3182, 0.5691, 0.7044], ["Hf", 0.2485, 0.047, 0.3156], ["O", 0.9986, 0.4462, 0.2626], ["O", 0.4169, 0.6837, 0.4029]]}, "structure_after_r2scan": {"lattice_angstrom": [[11.897, -0.246, -0.101], [-0.246, 10.436, -0.082], [-0.101, -0.082, 11.479]], "sites_fractional": [["O", 0.0857, 0.9714, 0.6498], ["Hf", 0.4728, 0.8569, 0.8216], ["O", 0.6159, 0.8004, 0.3056], ["O", 0.4918, 0.3134, 0.5303], ["O", 0.5597, 0.5546, 0.2255], ["P", 0.9854, 0.5371, 0.136], ["Hf", 0.3096, 0.9091, 0.046], ["P", 0.0722, 0.0493, 0.5407], ["Hf", 0.213, 0.2594, 0.7307], ["O", 0.4981, 0.6989, 0.9233], ["Hf", 0.0361, 0.0419, 0.0049], ["O", 0.8779, 0.7877, 0.692], ["O", 0.924, 0.8315, 0.4812], ["O", 0.1437, 0.4257, 0.7946], ["O", 0.3303, 0.0685, 0.1528], ["O", 0.6724, 0.0841, 0.1081], ["Hf", 0.5039, 0.1117, 0.1207], ["O", 0.9542, 0.0836, 0.4926], ["O", 0.535, 0.5022, 0.7904], ["O", 0.8742, 0.873, 0.2704], ["Hf", 0.8125, 0.3766, 0.3004], ["Hf", 0.4451, 0.8871, 0.3354], ["Hf", 0.4584, 0.1699, 0.8361], ["O", 0.9788, 0.2164, 0.0076], ["O", 0.2764, 0.8682, 0.3112], ["O", 0.4928, 0.871, 0.5047], ["O", 0.6176, 0.0861, 0.4988], ["Hf", 0.7852, 0.1683, 0.4997], ["O", 0.348, 0.853, 0.6808], ["O", 0.7318, 0.3538, 0.1415], ["O", 0.8981, 0.3326, 0.4568], ["Hf", 0.787, 0.8966, 0.9567], ["O", 0.2406, 0.7424, 0.1131], ["O", 0.6861, 0.2871, 0.3826], ["O", 0.7318, 0.5377, 0.7077], ["P", 0.8466, 0.7641, 0.5654], ["O", 0.7673, 0.0812, 0.901], ["Hf", 0.8764, 0.4562, 0.626], ["O", 0.9119, 0.2892, 0.7178], ["O", 0.1325, 0.1815, 0.5706], ["Hf", 0.2311, 0.6623, 0.3558], ["O", 0.7914, 0.066, 0.3497], ["O", 0.0745, 0.7053, 0.3423], ["O", 0.3173, 0.8209, 0.8907], ["Hf", 0.7149, 0.9465, 0.2297], ["Hf", 0.6217, 0.9406, 0.614], ["Hf", 0.6614, 0.6419, 0.8419], ["Hf", 0.5521, 0.6923, 0.0952], ["O", 0.9627, 0.4627, 0.0249], ["O", 0.8173, 0.7074, 0.9066], ["O", 0.6514, 0.56, 0.0055], ["Hf", 0.2161, 0.9113, 0.7663], ["O", 0.4508, 0.8407, 0.1421], ["Hf", 0.3884, 0.5177, 0.8742], ["Hf", 0.5244, 0.2033, 0.399], ["O", 0.9284, 0.6634, 0.1484], ["O", 0.9568, 0.5348, 0.774], ["O", 0.5459, 0.5711, 0.5311], ["O", 0.5313, 0.0221, 0.7411], ["O", 0.077, 0.7034, 0.9731], ["O", 0.0892, 0.017, 0.1758], ["O", 0.69, 0.8181, 0.0889], ["O", 0.229, 0.3903, 0.5903], ["Hf", 0.1678, 0.5631, 0.6686], ["Hf", 0.4138, 0.7034, 0.5762], ["O", 0.9539, 0.9099, 0.901], ["O", 0.7653, 0.0618, 0.6508], ["O", 0.8563, 0.6218, 0.5267], ["O", 0.3587, 0.3284, 0.8252], ["O", 0.1118, 0.1986, 0.3379], ["O", 0.5455, 0.7558, 0.6932], ["O", 0.7643, 0.5691, 0.3324], ["Hf", 0.7549, 0.2099, 0.7745], ["P", 0.1729, 0.6439, 0.0376], ["O", 0.8953, 0.2249, 0.2229], ["O", 0.6558, 0.8484, 0.8519], ["O", 0.592, 0.2629, 0.7641], ["O", 0.5564, 0.0301, 0.2775], ["O", 0.523, 0.2506, 0.994], ["O", 0.874, 0.0137, 0.0954], ["O", 0.2038, 0.4738, 0.3583], ["Hf", 0.8111, 0.205, 0.0547], ["O", 0.3044, 0.0956, 0.7604], ["O", 0.2424, 0.5645, 0.9602], ["Hf", 0.9145, 0.7056, 0.3314], ["O", 0.5062, 0.2726, 0.2226], ["Hf", 0.9604, 0.0681, 0.2913], ["O", 0.2436, 0.6691, 0.527], ["O", 0.1819, 0.9787, 0.945], ["O", 0.4479, 0.0146, 0.9589], ["O", 0.0939, 0.1929, 0.8345], ["O", 0.8107, 0.321, 0.9098], ["Hf", 0.9937, 0.3467, 0.8694], ["Hf", 0.5702, 0.4065, 0.0985], ["Hf", 0.1167, 0.3577, 0.4551], ["Hf", 0.5894, 0.419, 0.6433], ["O", 0.7338, 0.3219, 0.6071], ["Hf", 0.9687, 0.7193, 0.8322], ["O", 0.1209, 0.557, 0.137], ["O", 0.0397, 0.4906, 0.559], ["O", 0.4411, 0.5065, 0.0433], ["O", 0.3766, 0.0866, 0.3864], ["O", 0.723, 0.7995, 0.54], ["O", 0.1219, 0.7381, 0.7426], ["Hf", 0.6089, 0.6299, 0.3773], ["O", 0.1219, 0.9815, 0.4346], ["O", 0.3375, 0.5952, 0.7184], ["Hf", 0.2274, 0.0562, 0.3033], ["O", 0.9656, 0.4712, 0.2532], ["O", 0.4154, 0.6881, 0.3788]]}, "run_times": ["r²SCAN and HSE06 on the channel's crystal in our DFT code (8 atoms): 227 s on 16 vCPUs (AMD EPYC).", "melt, quench and vibrations of the glass with PET-MAD, 6 runs (110 atoms): 2,249 to 2,726 s each on 4 vCPUs (AMD EPYC).", "r²SCAN relaxation of the glass in our DFT code, 6 runs (110 atoms): 255 to 842 s each on 16 vCPUs (AMD EPYC).", "levels of the glass in our DFT code, once with HSE06 and twice with dielectric-dependent PBE0, 6 runs (110 atoms): 584 to 987 s each on 16 vCPUs (AMD EPYC, Intel Xeon).", "melt and quench of the insulator on the channel with PET-MAD, 10 runs (226 atoms): 733 to 3,907 s each on 16 vCPUs (AMD EPYC, Intel Xeon).", "r²SCAN relaxation of the stack in our DFT code, 10 runs (226 atoms): 285 to 1,036 s each on 16 vCPUs (AMD EPYC, Intel Xeon)."]}